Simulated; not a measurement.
{"material": "amorphous HfSiO₄", "defect": "Y in place of Hf", "method": "These results are calculated by density functional theory, in the hybrid HSE06 unless a key names another functional. The film is modelled by 6 periodic cells, with no surface, which were chosen from 8 for a low energy, a wide gap and few dangling bonds. First the learned potential PET-MAD-S 1.6 quenched them from the melt at about 70 K/ps, with springs to keep hot anions from pairing. r²SCAN then aged each by keeping whichever of over 100 local disturbances lowered it, and r²SCAN+rVV10 relaxed it to zero stress. Plain r²SCAN then relaxed its atoms once more. Each site is a random Hf atom of a cell. The film only relaxes about the defect, and isn't melted or annealed with it, so an impurity that was there during growth may be bonded otherwise. Our plane-wave PAW DFT code relaxed each charge at fixed volume and spin, first in r²SCAN (500 eV) from distorted starts and from the neighbouring charges' structures, and then in HSE06 (450 eV) from the best of those, at Γ. Spin–orbit coupling and zero-point motion are left out. Charged cells have Kumagai and Oba's correction, and vertical levels that of Gake et al., both in our own code, with the film's dielectric constants from perturbation theory in r²SCAN, at Γ in one to three of its cells.", "known_error": "In our tests, mostly on vacancies, H and main-group guests in oxides and nitrides, a site's thermodynamic level in HSE06 moved by 0.05 eV in VASP at the same structures (root mean square), by 0.2 in a cell four times as large, and by 0.2 with 60% more starts, which moved a mean of six sites by 0.1. Most hardly moved, and a few by 1 eV or more. Those starts moved HSE06's vertical levels by 0.4 eV, and formation energies in both HSE06 and r²SCAN by 0.2, apart from two sites in Si₃N₄. Where we compared them, HSE06's gaps of such cells lay from about 1.5 eV under measured ones (SiO₂ and AlN) to about 1 over (Nb₂O₅), so whether a level near an edge is in a real film's gap isn't settled.", "check_against_measurements": "In HSE06, eleven vertical levels in amorphous oxides were 0.9 eV from measured absorption, photoemission and detrapping energies (root mean square), which misses our bar of 0.6, though an absorption also has the attraction that these leave out. The error in a change was 1.2 eV, against 2.1 for predicting none. HSE06's thermodynamic levels in two silicate glasses failed against redox potentials in melts: under 80% of pairs were in order, and changes were worse than predicting none. A melt compensates each charge and these cells don't, and the errors follow the defect's charge, by about 1 eV for each unit.", "definitions": "A level is the Fermi level at which two relaxed charges are equal in energy, whatever barrier lies between them. A vertical level keeps the atoms of its first charge, and has no attraction between electron and hole. Each method's edges are its own highest filled and lowest empty levels of the same cell with nothing added. They can be tail states, and they and the film's own traps can lie on the miscoordinated atoms that a fast quench leaves. U is the level at which a charge gains an electron less that at which it loses one. It is given only at sites where every carrier is on or beside the defect, and the spin on the Y changes in both steps with no bond between anions made or broken, so its mean needn't be the difference of the mean levels. A carrier counts as spread if under about half of it lies in a sphere of 15 atoms' volume. So small a cell can't hold a shallow, hydrogen-like state. A state with no unpaired electron is spin-restricted. Each method has its own state of each charge, which is the lowest that it found, except that one with a spread carrier has to be 0.7 eV lower to count, and one with a carrier trapped elsewhere 0.5 eV. Charges that weren't tried can be lower, as the film itself can trap further carriers. A bond is any contact within 0.45 Å of the covalent radii's sum that no third atom bridges at over 80°. Formation energies have the Fermi level at the method's own valence edge, and exchange atoms with hcp Y and hcp Hf. They leave out what the glass itself gained, where undoing the defect shows a gain. If the Y held all the change, its formal valence would be the charge plus 4. An atom's spin or share is that in its Voronoi cell.", "charges_tried": ["0", "−1"], "site": "5 of 6", "place_angstrom": [0.29, 3.2, 10.49], "bonds_of_the_Hf_that_was_there_in_r2scan": "O at 1.88, O at 1.94, O at 2.07, O at 2.10, O at 2.20 Å", "the_host_cells_atoms_by_number_of_bonds_in_r2scan": {"Hf": {"5": 5, "6": 9, "7": 4}, "O": {"2": 40, "3": 29, "4": 3}, "Si": {"4": 18}}, "structure_before_relaxing_made_from_the_r2scan_host": {"lattice_angstrom": [[11.917, 0.089, -0.048], [0.1, 10.959, -0.023], [-0.044, -0.022, 11.707]], "positions_angstrom": {"Hf1": [8.77, 1.28, 11.3], "Hf2": [3.52, 7.93, 1.06], "Hf3": [5.63, 10.28, 0.23], "Hf4": [7.26, 10.35, 9.0], "Hf5": [11.68, 1.98, 4.82], "Hf6": [3.83, 9.63, 4.35], "Hf7": [6.43, 8.06, 6.2], "Hf8": [4.87, 8.41, 9.19], "Hf9": [7.52, 6.52, 8.94], "Hf10": [10.15, 3.34, 2.2], "Hf11": [7.11, 8.44, 2.9], "Hf12": [7.24, 3.29, 9.19], "Hf13": [11.33, 5.19, 5.19], "Hf14": [1.76, 10.79, 9.39], "Hf15": [8.92, 8.49, 11.28], "Hf16": [0.06, 0.48, 0.44], "Hf17": [10.35, 4.05, 7.98], "O18": [3.36, 3.97, 8.41], "O19": [3.06, 6.53, 9.05], "O20": [10.43, 0.71, 10.25], "O21": [10.52, 1.32, 3.08], "O22": [12.01, 10.23, 8.63], "O23": [5.75, 6.94, 8.07], "O24": [9.33, 9.65, 9.22], "O25": [10.73, 4.71, 10.14], "O26": [1.11, 6.04, 4.98], "O27": [8.04, 8.33, 4.79], "O28": [8.25, 10.84, 2.82], "O29": [1.53, 7.56, 7.08], "O30": [10.36, 8.79, 5.96], "O31": [9.82, 6.41, 4.9], "O32": [5.85, 2.89, 10.71], "O33": [8.52, 4.91, 8.46], "O34": [10.9, 3.3, 6.06], "O35": [6.68, 6.6, 2.67], "O36": [0.69, 7.6, 9.62], "O37": [2.1, 0.93, 7.92], "O38": [6.04, 6.36, 5.38], "O39": [10.88, 8.17, 11.49], "O40": [10.05, 0.55, 7.5], "O41": [5.52, 9.01, 1.8], "O42": [1.62, 1.9, 5.44], "O43": [7.21, 8.32, 9.88], "O44": [6.12, 0.85, 1.35], "O45": [4.07, 4.96, 10.86], "O46": [11.17, 2.48, 0.46], "O47": [8.79, 6.39, 10.75], "O48": [5.72, 9.12, 4.58], "O49": [7.51, 0.25, 7.24], "O50": [1.34, 0.48, 1.91], "O51": [11.59, 3.72, 3.56], "O52": [8.39, 8.41, 1.4], "O53": [8.7, 1.75, 5.4], "O54": [8.72, 2.66, 7.79], "O55": [5.89, 9.38, 7.68], "O56": [8.45, 2.06, 1.49], "O57": [3.17, 10.62, 5.87], "O58": [5.26, 4.59, 3.55], "O59": [1.71, 7.49, 0.34], "O60": [3.64, 10.64, 0.53], "O61": [10.53, 9.63, 3.43], "O62": [11.61, 11.06, 5.31], "O63": [3.98, 2.03, 6.62], "O64": [7.8, 10.4, 11.31], "O65": [11.17, 5.58, 7.12], "O66": [5.84, 3.29, 7.88], "O67": [8.3, 7.44, 7.07], "O68": [1.64, 4.57, 10.28], "O69": [4.63, 8.21, 11.17], "O70": [11.74, 2.81, 8.69], "O71": [3.7, 0.37, 3.22], "O72": [0.91, 9.76, 11.18], "O73": [3.19, 7.84, 5.03], "O74": [5.96, 4.7, 0.99], "O75": [5.39, 10.35, 9.91], "O76": [4.39, 4.5, 6.05], "O77": [10.21, 10.81, 1.0], "O78": [7.63, 1.3, 9.68], "O79": [8.87, 3.71, 3.67], "O80": [2.84, 9.01, 8.9], "O81": [6.82, 2.05, 3.62], "O82": [2.78, 9.19, 2.49], "O83": [6.51, 5.19, 10.09], "O84": [8.66, 3.46, 10.85], "O85": [9.91, 4.9, 1.0], "O86": [6.94, 3.88, 5.46], "O87": [0.75, 8.63, 4.77], "O88": [1.23, 1.33, 10.74], "O89": [4.13, 6.35, 1.94], "Si90": [8.7, 1.27, 6.96], "Si91": [7.29, 1.24, 2.34], "Si92": [7.84, 2.89, 4.58], "Si93": [0.51, 8.15, 11.15], "Si94": [2.66, 1.13, 6.41], "Si95": [5.55, 4.38, 11.16], "Si96": [5.65, 4.84, 5.11], "Si97": [10.5, 10.73, 8.84], "Si98": [9.23, 7.66, 5.71], "Si99": [9.9, 10.86, 2.62], "Si100": [9.46, 4.92, 11.15], "Si101": [11.31, 9.56, 4.89], "Si102": [1.93, 7.63, 8.61], "Si103": [4.38, 3.44, 7.26], "Si104": [5.5, 5.56, 2.29], "Si105": [2.92, 10.8, 1.99], "Si106": [3.04, 4.97, 9.63], "Si107": [1.69, 7.47, 5.45], "Y108": [0.29, 3.2, 10.49]}}, "gap_in_hse06_ev": 5.92, "gap_in_r2scan_ev": 4.71, "levels": [{"charges": "0/−1", "above_valence_edge_in_hse06_ev": 1.31, "below_conduction_edge_in_hse06_ev": 4.61, "above_valence_edge_in_r2scan_ev": 0.48, "notes_on_hse06": ["Here the spin changes on the atoms beside the Y, and hardly on the Y itself."]}], "vertical_levels": [{"from_charge": "0", "to_charge": "−1", "above_valence_edge_in_hse06_ev": 2.88, "below_conduction_edge_in_hse06_ev": 3.04}, {"from_charge": "−1", "to_charge": "0", "above_valence_edge_in_hse06_ev": 0.03, "below_conduction_edge_in_hse06_ev": 5.89}], "states_in_hse06": [{"charge": "0", "unpaired_electrons": 1, "carriers": "on or beside the defect", "lowest_of_the_charges_tried_at_fermi_levels": "below 1.31 eV", "formation_energy_in_r2scan_ev": 2.53, "bonds_of_the_added_Y": "O at 2.04, O at 2.19, O at 2.21, O at 2.23, O at 2.32 Å", "atoms_with_most_spin": [{"atom": "O70", "spin": 0.92, "from_the_added_atom_angstrom": 2.2, "bonds": "Hf at 2.11, Y at 2.23 Å"}], "unpaired_electrons_tried_in_either_method": [1], "starts": {"HSE06": 3, "r²SCAN": 9}, "largest_force_ev_per_angstrom": 0.03, "relaxed_positions_of_atoms_that_moved_over_0.15_angstrom": {"O19": [3.2, 6.69, 8.95], "O46": [11.12, 2.38, 0.58], "O68": [1.6, 4.88, 10.02], "O70": [11.68, 2.66, 8.72], "Si106": [3.07, 5.11, 9.52], "Y108": [0.45, 3.35, 10.74]}}, {"charge": "−1", "unpaired_electrons": 0, "lowest_of_the_charges_tried_at_fermi_levels": "above 1.31 eV", "formation_energy_in_r2scan_ev": 3.01, "correction_included_in_hse06_ev": 0.24, "bonds_of_the_added_Y": "O at 2.02, O at 2.06, O at 2.21, O at 2.25, O at 2.43 Å", "unpaired_electrons_tried_in_either_method": [0], "starts": {"HSE06": 1, "r²SCAN": 7}, "largest_force_ev_per_angstrom": 0.039, "relaxed_positions_of_atoms_that_moved_over_0.15_angstrom": {"O19": [3.22, 6.67, 8.99], "O25": [10.68, 4.83, 10.05], "O46": [10.97, 2.31, 0.49], "O68": [1.63, 4.89, 10.14], "Y108": [0.38, 3.31, 10.57]}}]}